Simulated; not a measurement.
{"formula": "PtO2", "space_group": "P-3m1", "property": "infrared spectrum", "method": {"name": "r²SCAN+rVV10, from the harmonic vibrations at Γ and the Born charges, with the response to a field in r²SCAN", "program": "dft", "known_error": "In our tests of r²SCAN on 200 measured infrared and Raman lines of 41 crystals, half of the frequencies were within 1.6% and nine in ten within 7%, soft ones worst, but no intensity was compared with a measurement."}, "notes": ["By symmetry, the optical modes are A1g + Eg, seen in Raman spectra alone; and A2u + Eu, seen in infrared spectra alone.", "Only a few kinds of bond are examined in naming a mode's motion, so it may also stretch others.", "The lines are at their harmonic, transverse frequencies. Stability away from Γ wasn't calculated. Intensities are areas, averaged over directions and for a mole of the formula as it's written. A relative one has the largest as 100, and is null where symmetry forbids the line. Brackets give the direction of the field that is absorbed. Only the main shares of the kinetic energy are given.", "The values leave out spin–orbit coupling.", "The remaining notes are on the crystal's structure and ground state.", "A real form can lie above another if it is made at high pressure or temperature. DFT can also misrank two forms, as r²SCAN puts rutile above anatase, and hcp Co above bcc.", "In our tests on compounds of Rh, Ir, Pd, Pt or Au with oxygen or a halogen, the gap in r²SCAN+rVV10 was typically 30 to 50% narrower than HSE06's, which may itself be too wide."], "structure": {"cell": {"a": 3.122, "c": 4.024}, "sites": [["Pt", "1a", 0, 0, 0], ["O", "2d", "1/3", "2/3", 0.2308]], "relaxed_in": "r²SCAN+rVV10", "starting_structure": "a calculated one from the Materials Project"}, "values": {"infrared_active_lines": 2, "strongest_line_cm-1": 562, "its_intensity_km_per_mol": 1467, "total_intensity_km_per_mol": 1500, "highest_polar_longitudinal_frequency_cm-1": 651, "lines": [{"frequency_cm-1": 525, "symmetry": "A1g", "relative_intensity": null, "raman_active": true, "kinetic_energy": "O 100%"}, {"frequency_cm-1": 562, "symmetry": "Eu (⊥ c)", "relative_intensity": 100, "raman_active": false, "kinetic_energy": "O 86%", "motion": "stretches Pt–O"}, {"frequency_cm-1": 567, "symmetry": "Eg", "relative_intensity": null, "raman_active": true, "kinetic_energy": "O 100%"}, {"frequency_cm-1": 578, "symmetry": "A2u (∥ c)", "relative_intensity": 2, "raman_active": false, "kinetic_energy": "O 86%"}]}, "ground_state": {"method": "r²SCAN+rVV10", "program": "dft", "energy_above_hull_meV_per_atom": 69, "magnetic_order": "none"}, "notes_on_the_results": {"notes": ["The Born charges, as means over directions and each element's atoms, are 3.35 for Pt and −1.68 for O. A line's dipole needn't follow from the mean Born charges, since their principal values run from 0.95 to 4.55 for Pt and from −2.27 to −0.48 for O.", "The remaining notes are on the crystal's structure and ground state.", "The crystal lies 69 meV per atom above another structure of this formula, a measured one (COD 1530633) in space group Pnnm."]}, "run_times": {"this_property": ["r²SCAN+rVV10 finite-difference Γ-point phonons with their ground state (3 atoms, 525 k-points): 12 s on 4 vCPUs (Intel Xeon).", "r²SCAN DFPT permittivity and Born charges with their ground state (3 atoms, 525 k-points, further k-points of its own for the field's response): 11 s on 4 vCPUs (AMD EPYC).", "Together these used 92 vCPU-seconds."]}}